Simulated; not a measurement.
{"material": "amorphous Sn₁₅Ge₁₂Se₇₃", "family": "infrared chalcogenide glasses", "design": {"base": "Se", "second": "Ge", "second_percent": 12, "third": "Sn", "third_percent": 15, "fourth": null, "fourth_percent": 0}, "nominal_atomic_percent": {"Ge": 12.0, "Se": 73.0, "Sn": 15.0}, "method": "One cell of this glass, which learned potentials quenched from the melt and DFT then relaxed. One cell's values scatter about the glass's. The melts were cooled under a load, which was chosen to bring six trial glasses near their measured densities. So fast a quench leaves more disorder than a real glass has, and the composition may really crystallise or unmix. VASP then calculated the cells in r²SCAN+rVV10 at one k-point, without spin. A cell counts as relaxed if no force is over 0.15 eV/Å. A learned potential proposes how the ions follow a strain or a field, and directions in which it slides are pinned. That can leave one cell's modulus a fifth too high. The moduli are Voigt's averages, an upper bound. Neighbours are counted within 0.4 Å of the sum of their covalent radii but not across four-membered rings, and their means are over the atoms. The mean bond length averages each kind of bond's median. The formation energy is from the elements' crystals and molecules, whose runs had their own cutoff and k-meshes, with no correction. The electrons' responses are plain r²SCAN's. The spectrum is of independent electrons on a finer mesh, with the empty bands raised by HSE06's shift. Tauc's line is fitted where α is 100,000 to 400,000 per cm. The index is at 1550 nm, from that spectrum alone. The index leaves out the defects' absorption, below the Tauc gap or under 0.25 eV in r²SCAN. A nearly gapless cell's index can be a fifth from the others'.", "check_against_measurements": {"summary": "Against measurements on chalcogenide films and glasses, this method's mean error, and its root-mean-square error in a change, were: density 3% low and 4% (32 cases, and 1 with no value); Young's modulus 14% low and 20% (32 cases); index 7% high and 11% (18 cases); dielectric constant κ 4% high and 24% (8 cases, and 2 with no value); Tauc gap 22% low and 29% (27 cases). Over amorphous materials of all sorts, they were 1% high and 2% for 50 bond lengths, and 1% high and 13% for 53 coordination numbers. Between like materials the Tauc gap did no better than predicting no change. There were too few cases to judge dielectric constant κ. No formation energy or thermal conductivity was compared.", "properties": {"density": {"bar": "met", "least_change_taken_as_resolved": "10%"}, "Young's modulus": {"bar": "missed, with an error in a change of 20%, against a bar of 13% and 44% for predicting no change", "least_change_taken_as_resolved": "22%"}, "refractive index": {"bar": "missed, with an error in a change of 11%, against a bar of 3.5% and 22% for predicting no change", "least_change_taken_as_resolved": "13%"}, "mean bond length": {"bar": "missed, with an error in a change of 2.7% among films, against a bar of 2% and 22% for predicting no change", "least_change_taken_as_resolved": "4%"}, "mean coordination number": {"bar": "missed, with an error in a change of 13% (15% among films), against a bar of 10% and 69% for predicting no change", "least_change_taken_as_resolved": "17%"}}, "failed": {"Tauc gap, between like materials": "an error in a change of 29%, against a bar of 9% and 24% for predicting no change"}}, "atoms_in_the_cell": {"Ge": 12, "Se": 73, "Sn": 15}, "density_g_per_cm3": 4.614, "youngs_modulus_gpa": 16.036, "mean_coordination": 2.54, "mean_bond_length_angstrom": 2.466, "formation_energy_ev_per_atom": -0.188, "bulk_modulus_gpa": 13.962, "shear_modulus_gpa": 6.127, "failures": [], "structure_from_the_learned_potential": {"cubic_cell_side_angstrom": 14.417, "positions_angstrom": {"Ge": [[1.846, 11.74, 2.742], [9.842, 10.493, 12.966], [1.194, 1.989, 7.005], [13.156, 3.635, 2.63], [5.12, 1.719, 1.076], [0.497, 6.139, 0.698], [8.958, 2.104, 8.207], [13.615, 8.486, 7.667], [5.719, 4.483, 3.184], [5.904, 2.229, 9.729], [11.829, 0.874, 1.646], [6.971, 9.139, 8.202]], "Se": [[11.472, 3.208, 0.92], [7.567, 4.528, 1.642], [3.875, 14.148, 0.637], [10.38, 0.313, 7.389], [2.306, 14.009, 3.224], [9.567, 9.496, 0.665], [11.792, 4.183, 10.582], [6.732, 1.604, 7.54], [8.92, 8.82, 11.565], [0.189, 3.068, 8.842], [5.828, 7.842, 9.825], [7.861, 6.863, 1.955], [5.963, 6.486, 12.907], [3.52, 5.203, 8.168], [9.525, 11.792, 5.114], [13.355, 1.39, 3.445], [5.405, 12.688, 5.574], [9.855, 4.214, 7.468], [9.022, 8.087, 7.668], [11.581, 11.353, 8.723], [2.308, 9.327, 11.08], [4.209, 3.202, 13.832], [1.039, 12.474, 9.698], [5.387, 11.917, 9.911], [9.605, 5.364, 13.062], [3.385, 1.18, 6.789], [11.736, 10.605, 2.495], [0.972, 2.8, 12.892], [9.25, 2.055, 10.598], [0.292, 7.796, 2.366], [12.92, 9.006, 13.064], [7.27, 0.887, 11.18], [5.638, 9.737, 13.675], [3.509, 11.546, 6.448], [9.783, 2.338, 4.087], [10.135, 13.78, 2.03], [4.653, 2.364, 3.312], [5.421, 8.727, 6.439], [3.545, 10.114, 2.543], [13.236, 14.351, 14.367], [4.858, 13.712, 12.947], [14.286, 0.019, 6.709], [11.894, 1.014, 12.718], [0.373, 11.093, 4.524], [1.713, 7.796, 5.455], [7.306, 12.092, 1.957], [7.41, 1.446, 0.73], [13.644, 6.184, 8.184], [0.534, 0.004, 10.795], [12.077, 11.165, 12.587], [8.766, 12.581, 12.654], [0.913, 4.082, 1.809], [1.521, 9.064, 7.435], [10.486, 6.143, 3.65], [7.5, 11.256, 9.159], [1.536, 11.381, 11.791], [8.541, 13.403, 6.436], [0.806, 11.688, 0.625], [10.692, 6.197, 11.113], [12.5, 5.125, 4.435], [2.167, 6.695, 13.531], [12.877, 6.077, 13.962], [3.75, 1.426, 10.373], [12.531, 0.071, 10.667], [12.399, 8.87, 5.678], [6.496, 5.099, 5.332], [6.759, 8.925, 4.529], [12.598, 9.416, 9.596], [12.95, 12.274, 3.678], [4.167, 6.198, 2.649], [2.782, 5.738, 10.344], [6.38, 4.46, 9.995], [0.987, 3.618, 5.257]], "Sn": [[4.854, 9.756, 11.212], [13.634, 9.695, 1.006], [12.982, 3.682, 12.862], [8.297, 7.582, 13.838], [1.334, 5.64, 6.843], [11.827, 2.424, 5.876], [10.44, 10.057, 6.82], [7.852, 0.353, 3.18], [7.066, 3.88, 12.554], [2.12, 13.585, 5.757], [8.951, 4.54, 4.984], [4.231, 5.661, 0.186], [5.644, 11.043, 3.606], [6.595, 12.087, 13.867], [2.03, 3.333, 10.614]]}}, "structure_relaxed_by_dft": {"cubic_cell_side_angstrom": 14.469, "positions_angstrom": {"Ge": [[1.857, 11.706, 2.705], [9.878, 10.499, 13.078], [1.259, 2.001, 6.977], [13.097, 3.653, 2.647], [5.123, 1.753, 1.038], [0.43, 6.19, 0.771], [9.161, 2.221, 8.297], [13.68, 8.564, 7.667], [5.713, 4.474, 3.225], [6.074, 2.302, 9.778], [11.748, 0.95, 1.696], [7.024, 9.27, 8.224]], "Se": [[11.209, 3.255, 1.236], [7.53, 4.478, 1.659], [3.848, 14.253, 0.514], [10.529, 0.312, 7.629], [2.379, 13.976, 3.157], [9.577, 9.453, 0.724], [11.824, 4.154, 10.365], [6.958, 1.775, 7.566], [8.895, 8.846, 11.676], [0.32, 3.08, 8.852], [5.852, 7.934, 9.798], [7.881, 6.81, 1.926], [5.993, 6.593, 13.031], [3.559, 5.313, 8.221], [9.742, 12.021, 5.195], [13.36, 1.398, 3.455], [5.451, 12.793, 5.593], [10.082, 4.322, 7.509], [9.111, 8.249, 7.779], [11.738, 11.484, 8.709], [2.295, 9.264, 11.032], [4.119, 3.263, 13.931], [1.127, 12.487, 9.704], [5.331, 12.008, 9.949], [9.63, 5.26, 13.023], [3.446, 1.197, 6.628], [11.769, 10.641, 2.438], [0.868, 2.596, 12.723], [9.436, 2.274, 10.68], [0.436, 7.899, 2.427], [12.826, 8.844, 13.204], [7.465, 0.949, 11.18], [5.444, 9.868, 13.684], [3.56, 11.641, 6.446], [9.623, 2.179, 4.452], [10.115, 13.826, 2.045], [4.676, 2.328, 3.309], [5.567, 8.817, 6.391], [3.562, 10.044, 2.74], [13.16, 0.036, 14.468], [4.855, 13.873, 12.886], [14.398, 0.028, 6.696], [11.76, 0.77, 12.655], [0.354, 11.136, 4.488], [1.78, 7.717, 5.497], [7.242, 12.154, 1.851], [7.41, 1.394, 0.686], [13.706, 6.281, 8.293], [0.6, 14.423, 10.853], [12.12, 11.094, 12.596], [8.801, 12.601, 12.763], [0.79, 4.057, 1.772], [1.535, 9.128, 7.368], [10.434, 6.046, 3.674], [7.464, 11.405, 9.186], [1.52, 11.318, 11.774], [8.708, 13.57, 6.568], [0.843, 11.608, 0.571], [10.665, 6.104, 11.002], [12.484, 5.126, 4.495], [2.123, 6.671, 13.608], [12.822, 6.179, 14.272], [3.897, 1.443, 10.184], [12.654, 14.125, 10.815], [12.401, 8.86, 5.692], [6.47, 5.121, 5.377], [6.944, 9.132, 4.518], [12.729, 9.548, 9.612], [13.022, 12.325, 3.558], [4.15, 6.199, 2.715], [2.833, 5.723, 10.424], [6.481, 4.557, 10.081], [0.997, 3.686, 5.281]], "Sn": [[4.809, 9.805, 11.194], [13.68, 9.657, 0.996], [12.817, 3.624, 12.91], [8.454, 7.491, 13.886], [1.321, 5.626, 6.977], [11.91, 2.463, 5.898], [10.539, 10.178, 6.852], [7.786, 0.291, 3.124], [6.999, 3.98, 12.667], [2.137, 13.635, 5.696], [8.944, 4.5, 5.134], [4.22, 5.718, 0.225], [5.651, 11.162, 3.606], [6.53, 12.16, 13.795], [2.141, 3.283, 10.691]]}}, "run_times": ["melt and quench on a learned NEP in LAMMPS, and an anneal on PET-MAD-S 1.6, 6 runs (100 atoms): 1,253 to 1,322 s each on 4 vCPUs (AMD EPYC).", "r²SCAN+rVV10 relaxation in VASP, 6 runs (100 atoms): 561 to 1,603 s each on 16 vCPUs (AMD EPYC, Intel Xeon).", "r²SCAN response to a field in VASP, 4 runs (100 atoms): 1,561 to 3,301 s each on 16 vCPUs (AMD EPYC).", "r²SCAN+rVV10 force constants in VASP, 4 runs (100 atoms): 456 to 831 s each on 16 vCPUs (AMD EPYC).", "r²SCAN+rVV10 elastic constants in VASP, 6 runs (100 atoms): 679 to 1,385 s each on 16 vCPUs (AMD EPYC).", "HSE06 levels in VASP, 4 runs (100 atoms): 167 to 282 s each on 16 vCPUs (AMD EPYC).", "r²SCAN optical spectrum in VASP, 4 runs (100 atoms): 372 to 634 s each on 16 vCPUs (AMD EPYC)."]}